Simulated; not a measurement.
{"material": "amorphous Ge₀.₆Zr₀.₄O₂ on monolayer WS₂", "family": "amorphous insulators on monolayer channels", "design": {"channel": "WS2", "host": "Ge", "guest": "Zr", "share": 0.4, "nitrogen": 0}, "what": "one periodic stack of amorphous Ge₀.₆Zr₀.₄O₂ and monolayer WS₂, with two interfaces", "formula": "W12Zr16Ge24H8O84S24", "method": "A stack is periodic, with one perfect trigonal prismatic sheet of 12 formula units between the two faces of a film of the insulator. The film was melted and quenched alone by the learned potential PET-MAD, with every mass set to 25 u, and four hydrogens on each face, which extra anions balance (two H₂O in an oxide). Restraints kept it within 21 Å, the anions apart, and each hydrogen on an anion near its face. That potential, with D3's dispersion, laid the sheet on the film and set the stack's height. Then r²SCAN+rVV10 relaxed its atoms for up to about eight steps at Γ, and r²SCAN at one other k-point lined up the sheet and the film's middle by the potentials at their atoms. The insulator's edges are medians over 6 cells of the glass alone, which PET-MAD quenched and r²SCAN relaxed. They are from PBE0 with 1/ε∞ of exact exchange, in one snapshot of PET-MAD's zero-point and 300 K vibrations. The sheet is cut from the 2H crystal, as r²SCAN+rVV10 relaxes that. Its edges are the free sheet's in HSE06, each moved as spin–orbit coupling moves r²SCAN's. The code is our DFT code, but for the crystal, the spin–orbit shifts and the glass's ε∞, which are VASP's.", "check_against_measurements": {"summary": "This method failed its check, against 20 barriers for holes by photoemission on MoS₂ and WS₂ of one or more layers. A change of insulator was 1.31 eV off (root mean square), where 0.5 was allowed and predicting no change gives 1.28. The values were 1.0 eV off, and the worst, one each of TiO₂ and ZnO, 2.5 eV. Three changes of channel on silica were 0.95 eV off, against 0.57. Six conduction edges by internal photoemission were from 0.4 eV too low to 1.4 eV too high. These figures are from before hydrogen was tethered to the anions in the melt. The channel's gap, which the barrier for electrons subtracts, is unchecked, as are the density, the permittivity and the bonds.", "properties": {}}, "caveats": ["The barriers rest on the dipoles of the film's faces, which the potential and the assumed amount of hydrogen set, and the standard errors leave that out. The potential feels no long-range field, and nothing keeps a film unpolarised. So a stack's barriers are for the film's middle, between faces whose own can differ by 2 eV. An insulator that is grown on a sheet may meet it quite differently, and its screening of the sheet's gap isn't included.", "A stack has a gap if r²SCAN gives it over 0.3 eV at its one k-point. The others are averaged in, and the mean is unsound if they are the majority.", "By our own rule, a cell is partly crystallised if its cations' strongest Bragg peak is over half a perfect crystal's. Glassy ones have 0.15 to 0.4 of it, and some lie between.", "The hybrid's gaps of these glasses can miss those of real films by about 2 eV either way. Silica's is 9.9 eV against a measured 8.9 (Afanas'ev and Stesmans, 2000).", "The quick quench leaves defects in some films, such as molecules of water, or silicon with under four anions."], "this_stack": {"electron_barrier_ev": 0.909, "hole_barrier_ev": 3.334, "r2scan_gap_at_one_k_point_ev": 2.393}, "mean_of_all_stacks": {"electron_barrier_ev": 1.035, "hole_barrier_ev": 3.21, "percent_with_a_gap": 93.75}, "partly_crystallised": false, "strongest_bragg_peak_of_the_cations": 0.192, "closest_pair_across_without_hydrogen": {"atoms": "S–O", "angstrom": 2.9}, "hydrogens_on_no_anion": 0, "oxygens_with_two_or_more_hydrogens": 1, "quench_ps": 14.7, "structure_from_learned_potential": {"lattice_angstrom": [[10.97, 0.0, 0.0], [-5.485, 9.5, 0.0], [0.0, 0.0, 26.106]], "sites_fractional": [["W", 0.172, 0.6659, 0.0667], ["S", 0.8393, 0.3322, 0.0082], ["S", 0.8381, 0.3329, 0.1271], ["W", 0.3388, 0.999, 0.067], ["S", 0.0045, 0.6653, 0.007], ["S", 0.0034, 0.6648, 0.1257], ["W", 0.1713, 0.1651, 0.0675], ["S", 0.8377, 0.8317, 0.0074], ["S", 0.8385, 0.8318, 0.1271], ["W", 0.3384, 0.4989, 0.0675], ["S", 0.0044, 0.1653, 0.0078], ["S", 0.0044, 0.1651, 0.1273], ["W", 0.5055, 0.832, 0.0668], ["S", 0.1713, 0.4983, 0.0075], ["S", 0.1716, 0.5005, 0.1271], ["W", 0.5046, 0.3318, 0.0676], ["S", 0.1717, 0.9989, 0.0073], ["S", 0.1716, 0.9977, 0.1269], ["W", 0.6706, 0.6651, 0.0674], ["S", 0.338, 0.3317, 0.0078], ["S", 0.338, 0.3321, 0.1274], ["W", 0.8374, 0.9981, 0.0674], ["S", 0.5044, 0.6646, 0.0072], ["S", 0.5046, 0.6661, 0.1273], ["W", 0.6716, 0.165, 0.0674], ["S", 0.3386, 0.8328, 0.0068], ["S", 0.3395, 0.8326, 0.1259], ["W", 0.8371, 0.4983, 0.0668], ["S", 0.5059, 0.1659, 0.0074], ["S", 0.5049, 0.1648, 0.1272], ["W", 0.0046, 0.8322, 0.067], ["S", 0.6704, 0.4984, 0.0076], ["S", 0.672, 0.499, 0.1272], ["W", 0.0052, 0.3319, 0.0677], ["S", 0.672, 0.9992, 0.0073], ["S", 0.6708, 0.9985, 0.1272], ["Zr", 0.9228, 0.7672, 0.4314], ["O", 0.0814, 0.8891, 0.7125], ["O", 0.3507, 0.6345, 0.6368], ["O", 0.2847, 0.6706, 0.2679], ["O", 0.2264, 0.8258, 0.3302], ["O", 0.1579, 0.6764, 0.7491], ["O", 0.8305, 0.9335, 0.6027], ["O", 0.9696, 0.0577, 0.6805], ["O", 0.3756, 0.288, 0.4348], ["O", 0.6248, 0.7138, 0.5608], ["O", 0.2492, 0.1428, 0.6177], ["O", 0.9622, 0.739, 0.7992], ["O", 0.8073, 0.111, 0.443], ["O", 0.5464, 0.8657, 0.426], ["O", 0.7044, 0.3778, 0.4268], ["Zr", 0.3772, 0.1178, 0.807], ["O", 0.8517, 0.89, 0.4826], ["O", 0.846, 0.1954, 0.6204], ["Ge", 0.2063, 0.4662, 0.6485], ["O", 0.2754, 0.7814, 0.4652], ["Ge", 0.2698, 0.7479, 0.612], ["O", 0.089, 0.1133, 0.4541], ["Zr", 0.7863, 0.7908, 0.3186], ["O", 0.8474, 0.6397, 0.3634], ["Ge", 0.2392, 0.5734, 0.3234], ["Ge", 0.2126, 0.0039, 0.5705], ["Ge", 0.4657, 0.6857, 0.4161], ["O", 0.5967, 0.861, 0.6417], ["O", 0.9837, 0.576, 0.4372], ["Zr", 0.539, 0.2223, 0.3787], ["Zr", 0.8345, 0.776, 0.5496], ["Ge", 0.7867, 0.3855, 0.7923], ["O", 0.7918, 0.4607, 0.9063], ["O", 0.1206, 0.8606, 0.4072], ["O", 0.5545, 0.361, 0.5234], ["Ge", 0.3811, 0.2746, 0.502], ["O", 0.8379, 0.335, 0.7359], ["O", 0.3356, 0.0732, 0.3768], ["Ge", 0.0319, 0.727, 0.7374], ["Ge", 0.3427, 0.8128, 0.7307], ["O", 0.91, 0.897, 0.3802], ["Zr", 0.1249, 0.9666, 0.338], ["O", 0.4978, 0.3551, 0.3412], ["O", 0.4457, 0.0456, 0.8678], ["O", 0.5874, 0.6336, 0.8318], ["O", 0.2811, 0.3499, 0.5259], ["Zr", 0.0895, 0.0515, 0.7493], ["O", 0.1731, 0.0346, 0.8132], ["O", 0.3216, 0.0995, 0.5199], ["Ge", 0.8099, 0.0392, 0.7794], ["O", 0.2704, 0.4599, 0.8051], ["O", 0.2581, 0.0075, 0.2684], ["O", 0.1103, 0.5707, 0.6157], ["O", 0.1907, 0.8429, 0.5853], ["O", 0.5456, 0.2009, 0.6705], ["O", 0.7421, 0.1545, 0.266], ["Ge", 0.1079, 0.6686, 0.4857], ["O", 0.0593, 0.4938, 0.3378], ["Ge", 0.2426, 0.4605, 0.4872], ["O", 0.1247, 0.5151, 0.5138], ["Ge", 0.7158, 0.4414, 0.4896], ["Ge", 0.4402, 0.4771, 0.8066], ["Zr", 0.0196, 0.1229, 0.6016], ["O", 0.74, 0.1868, 0.9058], ["Zr", 0.4087, 0.2735, 0.6673], ["O", 0.6541, 0.9842, 0.5296], ["O", 0.1561, 0.1647, 0.3499], ["O", 0.8616, 0.6072, 0.712], ["O", 0.8605, 0.9104, 0.7807], ["O", 0.9612, 0.1802, 0.5333], ["Zr", 0.3377, 0.896, 0.3992], ["O", 0.7293, 0.5026, 0.8019], ["O", 0.5228, 0.0833, 0.4457], ["Ge", 0.4972, 0.508, 0.3272], ["O", 0.9859, 0.1869, 0.7817], ["O", 0.2995, 0.1824, 0.7306], ["O", 0.0428, 0.9767, 0.5598], ["Ge", 0.9244, 0.0749, 0.4777], ["Ge", 0.5717, 0.8372, 0.5718], ["O", 0.4109, 0.6028, 0.4751], ["Ge", 0.2864, 0.8429, 0.2657], ["O", 0.3191, 0.4666, 0.3225], ["O", 0.5691, 0.6352, 0.3813], ["Ge", 0.7783, 0.9313, 0.6685], ["O", 0.4255, 0.3188, 0.8247], ["O", 0.022, 0.759, 0.5063], ["O", 0.1158, 0.3413, 0.6019], ["O", 0.3164, 0.8498, 0.6683], ["O", 0.1091, 0.4194, 0.7046], ["Ge", 0.7801, 0.5416, 0.65], ["O", 0.8613, 0.6698, 0.6051], ["O", 0.4675, 0.9378, 0.2475], ["Zr", 0.5074, 0.6354, 0.6816], ["Ge", 0.6024, 0.9942, 0.293], ["O", 0.3977, 0.7985, 0.5629], ["O", 0.5995, 0.4814, 0.6545], ["O", 0.5278, 0.5296, 0.7449], ["Ge", 0.6208, 0.1031, 0.8564], ["O", 0.1797, 0.3839, 0.4263], ["O", 0.1612, 0.7805, 0.2153], ["O", 0.3339, 0.6873, 0.3768], ["O", 0.4362, 0.7226, 0.7344], ["O", 0.6348, 0.224, 0.807], ["O", 0.7356, 0.0364, 0.717], ["O", 0.5342, 0.0343, 0.3472], ["O", 0.6289, 0.6099, 0.2847], ["O", 0.7346, 0.3126, 0.3359], ["O", 0.3878, 0.9633, 0.7652], ["O", 0.7595, 0.6184, 0.4863], ["O", 0.6851, 0.0015, 0.8267], ["Ge", 0.2023, 0.2384, 0.4093], ["O", 0.341, 0.4205, 0.6671], ["Zr", 0.7304, 0.2155, 0.6759], ["O", 0.8295, 0.4067, 0.5265], ["Zr", 0.8915, 0.4877, 0.3713], ["O", 0.9667, 0.8766, 0.2847], ["Zr", 0.0824, 0.4057, 0.7773], ["Ge", 0.6313, 0.0174, 0.4651], ["O", 0.6843, 0.8975, 0.3051], ["O", 0.7223, 0.7654, 0.7003], ["O", 0.9508, 0.4447, 0.8229], ["O", 0.8173, 0.4064, 0.6347], ["Zr", 0.948, 0.3826, 0.5774], ["Zr", 0.7321, 0.6795, 0.7773], ["H", 0.2085, 0.006, 0.2377], ["H", 0.1407, 0.6855, 0.2091], ["H", 0.8286, 0.1525, 0.2693], ["H", 0.7467, 0.2618, 0.3061], ["H", 0.8725, 0.4763, 0.886], ["H", 0.736, 0.4834, 0.8837], ["H", 0.7404, 0.2739, 0.9144], ["H", 0.965, 0.6726, 0.8228]]}, "structure_after_r2scan": {"lattice_angstrom": [[10.97, 0.0, 0.0], [-5.485, 9.5, 0.0], [0.0, 0.0, 26.106]], "sites_fractional": [["W", 0.1507, 0.6371, 0.0694], ["S", 0.8177, 0.3041, 0.0102], ["S", 0.8173, 0.3041, 0.1301], ["W", 0.3175, 0.9704, 0.0696], ["S", 0.9835, 0.6372, 0.0093], ["S", 0.9825, 0.6359, 0.129], ["W", 0.1506, 0.1371, 0.0698], ["S", 0.8171, 0.8039, 0.0099], ["S", 0.8176, 0.8037, 0.1303], ["W", 0.3176, 0.4706, 0.0699], ["S", 0.9836, 0.137, 0.0098], ["S", 0.9842, 0.1372, 0.1302], ["W", 0.4846, 0.8036, 0.0696], ["S", 0.1509, 0.4701, 0.0096], ["S", 0.1509, 0.4712, 0.13], ["W", 0.4837, 0.3033, 0.07], ["S", 0.1508, 0.9706, 0.0096], ["S", 0.1509, 0.9707, 0.1298], ["W", 0.6505, 0.6371, 0.0701], ["S", 0.3173, 0.3037, 0.0098], ["S", 0.3172, 0.3036, 0.13], ["W", 0.8174, 0.9704, 0.0701], ["S", 0.4843, 0.6368, 0.0097], ["S", 0.484, 0.6372, 0.1302], ["W", 0.6505, 0.1367, 0.0701], ["S", 0.3179, 0.8039, 0.0093], ["S", 0.3186, 0.8035, 0.129], ["W", 0.8164, 0.4702, 0.0696], ["S", 0.4847, 0.1373, 0.0097], ["S", 0.4836, 0.1366, 0.1302], ["W", 0.984, 0.804, 0.0698], ["S", 0.6493, 0.4704, 0.0098], ["S", 0.6503, 0.47, 0.1302], ["W", 0.9844, 0.3039, 0.07], ["S", 0.6512, 0.9704, 0.01], ["S", 0.6504, 0.9699, 0.1303], ["Zr", 0.9293, 0.7787, 0.4292], ["O", 0.0938, 0.897, 0.7138], ["O", 0.3366, 0.6318, 0.6435], ["O", 0.2852, 0.6756, 0.2673], ["O", 0.2276, 0.8351, 0.3292], ["O", 0.1654, 0.6774, 0.7452], ["O", 0.8246, 0.9455, 0.5985], ["O", 0.973, 0.0577, 0.6777], ["O", 0.3816, 0.3117, 0.4313], ["O", 0.637, 0.7182, 0.5569], ["O", 0.3004, 0.1609, 0.6179], ["O", 0.9757, 0.7403, 0.8004], ["O", 0.8099, 0.1214, 0.4414], ["O", 0.5614, 0.8771, 0.4228], ["O", 0.712, 0.3881, 0.4256], ["Zr", 0.3808, 0.1214, 0.8073], ["O", 0.8677, 0.9061, 0.4821], ["O", 0.863, 0.216, 0.6205], ["Ge", 0.2134, 0.4547, 0.6522], ["O", 0.2826, 0.7939, 0.4629], ["Ge", 0.2755, 0.7549, 0.6103], ["O", 0.096, 0.1325, 0.4496], ["Zr", 0.7921, 0.8019, 0.3163], ["O", 0.8548, 0.651, 0.3611], ["Ge", 0.2451, 0.5816, 0.3232], ["Ge", 0.2319, 0.027, 0.57], ["Ge", 0.4746, 0.6978, 0.4136], ["O", 0.5961, 0.8541, 0.6402], ["O", 0.9884, 0.5941, 0.4366], ["Zr", 0.5474, 0.232, 0.3766], ["Zr", 0.8487, 0.7896, 0.5479], ["Ge", 0.802, 0.3962, 0.8065], ["O", 0.764, 0.43, 0.8895], ["O", 0.1272, 0.8759, 0.4057], ["O", 0.5573, 0.3703, 0.5197], ["Ge", 0.384, 0.2932, 0.4985], ["O", 0.8566, 0.346, 0.7466], ["O", 0.3425, 0.088, 0.3762], ["Ge", 0.0418, 0.7332, 0.7379], ["Ge", 0.3501, 0.8196, 0.7286], ["O", 0.9121, 0.9069, 0.3787], ["Zr", 0.1319, 0.981, 0.336], ["O", 0.5076, 0.365, 0.3387], ["O", 0.4457, 0.0408, 0.8667], ["O", 0.5915, 0.6363, 0.8286], ["O", 0.2851, 0.3674, 0.5238], ["Zr", 0.0988, 0.0603, 0.748], ["O", 0.1782, 0.0423, 0.8126], ["O", 0.3131, 0.1155, 0.5134], ["Ge", 0.8142, 0.0386, 0.7773], ["O", 0.2753, 0.4582, 0.7988], ["O", 0.2644, 0.0174, 0.2678], ["O", 0.1059, 0.5983, 0.6091], ["O", 0.2319, 0.8735, 0.5776], ["O", 0.5761, 0.2213, 0.6814], ["O", 0.7381, 0.1615, 0.2629], ["Ge", 0.1159, 0.6854, 0.485], ["O", 0.0661, 0.5024, 0.3385], ["Ge", 0.2479, 0.4778, 0.4849], ["O", 0.1278, 0.5289, 0.5112], ["Ge", 0.7211, 0.454, 0.488], ["Ge", 0.4454, 0.4787, 0.8038], ["Zr", 0.0099, 0.1375, 0.5992], ["O", 0.7425, 0.1461, 0.9042], ["Zr", 0.435, 0.2855, 0.6713], ["O", 0.6488, 0.9857, 0.528], ["O", 0.1628, 0.1797, 0.3467], ["O", 0.871, 0.624, 0.7118], ["O", 0.8685, 0.9124, 0.7791], ["O", 0.964, 0.1881, 0.5299], ["Zr", 0.3411, 0.9081, 0.3969], ["O", 0.7359, 0.506, 0.7959], ["O", 0.5268, 0.091, 0.4438], ["Ge", 0.5053, 0.5174, 0.3261], ["O", 0.9887, 0.187, 0.7814], ["O", 0.3098, 0.1909, 0.7321], ["O", 0.0564, 0.9926, 0.5685], ["Ge", 0.9311, 0.0882, 0.4737], ["Ge", 0.5781, 0.8359, 0.5693], ["O", 0.4177, 0.6169, 0.4728], ["Ge", 0.2851, 0.8468, 0.2643], ["O", 0.3264, 0.4757, 0.3235], ["O", 0.5768, 0.6433, 0.3802], ["Ge", 0.7811, 0.9334, 0.6661], ["O", 0.4351, 0.3248, 0.8258], ["O", 0.0296, 0.7743, 0.5068], ["O", 0.1249, 0.3581, 0.5992], ["O", 0.3258, 0.8603, 0.6664], ["O", 0.0942, 0.4024, 0.7015], ["Ge", 0.7926, 0.5593, 0.6501], ["O", 0.8737, 0.69, 0.6061], ["O", 0.4656, 0.94, 0.2459], ["Zr", 0.5101, 0.6425, 0.6818], ["Ge", 0.6027, 0.0004, 0.2905], ["O", 0.3978, 0.7729, 0.562], ["O", 0.6114, 0.4925, 0.6525], ["O", 0.5335, 0.5299, 0.7424], ["Ge", 0.6189, 0.089, 0.8551], ["O", 0.1831, 0.4018, 0.4239], ["O", 0.1484, 0.7802, 0.2185], ["O", 0.3432, 0.7014, 0.3748], ["O", 0.4474, 0.7342, 0.7353], ["O", 0.6485, 0.229, 0.8128], ["O", 0.7467, 0.044, 0.7142], ["O", 0.5358, 0.0426, 0.3448], ["O", 0.634, 0.6204, 0.2829], ["O", 0.7435, 0.3221, 0.3348], ["O", 0.3889, 0.9665, 0.7646], ["O", 0.7681, 0.6318, 0.4844], ["O", 0.6762, 0.989, 0.8198], ["Ge", 0.2092, 0.259, 0.4052], ["O", 0.3511, 0.4226, 0.6678], ["Zr", 0.7639, 0.2425, 0.6819], ["O", 0.8332, 0.4248, 0.5279], ["Zr", 0.8982, 0.499, 0.3705], ["O", 0.9735, 0.8916, 0.2832], ["Zr", 0.0816, 0.408, 0.7768], ["Ge", 0.6339, 0.0242, 0.4635], ["O", 0.6871, 0.9063, 0.3032], ["O", 0.7262, 0.7696, 0.6989], ["O", 0.9773, 0.4645, 0.8276], ["O", 0.8351, 0.4265, 0.6382], ["Zr", 0.9615, 0.412, 0.5776], ["Zr", 0.7404, 0.6822, 0.7759], ["H", 0.2233, 0.0263, 0.2363], ["H", 0.123, 0.6832, 0.2131], ["H", 0.8234, 0.1571, 0.2595], ["H", 0.7546, 0.2727, 0.3045], ["H", 0.8354, 0.4907, 0.9143], ["H", 0.6889, 0.4532, 0.8901], ["H", 0.7341, 0.2107, 0.9272], ["H", 0.976, 0.6696, 0.8228]]}, "definitions": "The barrier for holes is the channel's valence edge less the insulator's, and that for electrons is the insulator's conduction edge less the channel's. By our own rule, the glass's valence edge passes over one filled level for every 20 anions, which in oxides usually puts it 0.2 to 0.7 eV under the highest, and with nitrogen can put it further. Its conduction edge passes over up to as many empty levels that are spread over fewer than ten atoms.", "run_times": ["r²SCAN and HSE06 on the channel in our DFT code, 2 runs (3 to 12 atoms): 22 to 28 s each on 16 vCPUs (AMD EPYC, Intel Xeon).", "melt, quench and vibrations of the glass with PET-MAD, 6 runs (105 atoms): 1,312 to 3,438 s each on 4 vCPUs (AMD EPYC, Intel Xeon).", "r²SCAN relaxation of the glass in our DFT code, 6 runs (105 atoms): 125 to 722 s each on 16 vCPUs (AMD EPYC, Intel Xeon).", "levels of the glass in our DFT code, once with HSE06 and twice with dielectric-dependent PBE0, 6 runs (105 atoms): 249 to 643 s each on 16 vCPUs (AMD EPYC, Intel Xeon).", "melt and quench of the film with PET-MAD, 16 runs (132 atoms): 806 to 3,617 s each on 4 vCPUs (AMD EPYC, Intel Xeon).", "relaxation of the sheet on the film with PET-MAD and D3, 16 runs (168 atoms): 382 to 946 s each on 4 vCPUs (AMD EPYC, Intel Xeon).", "r²SCAN+rVV10 relaxation of the stack in our DFT code, 16 runs (168 atoms): 64 to 128 s each on 16 vCPUs (AMD EPYC, Intel Xeon)."]}